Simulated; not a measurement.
{"formula": "Ca2(AsO4)Cl", "space_group": "Pbcm", "property": "lattice thermal conductivity", "of": {"temperature_K": 300}, "method": {"name": "the phonons' Boltzmann equation with three-phonon, four-phonon and isotope scattering, and wave-like tunnelling between branches, on forces from r²SCAN", "program": "The DFT code, phono3py 4.13 and FourPhonon 1.3, with our own scripts for the force constants", "known_error": "In our test of r²SCAN near 300 K on 44 crystals that are bonded in three dimensions, it lay typically 13% above single crystals' measured values and 50% above polycrystals', and one in ten was off by a factor of 2."}, "notes": ["The conductivity is a mean over directions, for the perfect lattice as it is at 0 K, whether or not that survives to this temperature.", "The force constants were fitted to the forces in 46 randomly displaced supercells, with Born charges found by perturbation theory with r²SCAN.", "The strongest bonds set the cubic forces' share, which says little of a loosely held atom.", "The carriers' medians are weighted by the heat that each mode carries, and that of the free path needn't be the product of the other two. These medians follow whichever modes still carry the heat, so more scattering can raise them.", "Branches are counted from the lowest at each wavevector.", "The phonons' mesh has 147 wavevectors, and a listed mode's share of the heat is that of all its equivalent wavevectors together. The modes nearest Γ also stand for the longer waves that the mesh misses, so their shares, and those of the lowest frequencies, depend on the mesh.", "Tunnelling between branches is in the conductivity, and is left out of the shares of the heat and of the medians.", "An element's sites are numbered in the order in which the structure lists them.", "Wavevectors q are in the reciprocal axes of the conventional cell.", "The remaining notes are on the crystal's structure and ground state.", "The gap in r²SCAN is typically 20 to 30% too narrow, by our tests."], "values": {"conductivity_W_per_m_K": 2.3, "conductivity_by_axis_W_per_m_K": {"a": 1.8, "b": 3.2, "c": 1.9}, "isotopically_pure_conductivity_W_per_m_K": 2.3, "conductivity_in_100_nm_grains_W_per_m_K": 2.0, "conductivity_by_axis_within_one_100_nm_grain_W_per_m_K": {"a": 1.6, "b": 2.8, "c": 1.7}, "frequency_below_which_heat_is_carried_in_100_nm_grains_cm-1": {"50%": 80, "90%": 264}, "percent_of_heat_by_the_lowest_three_branches_in_100_nm_grains": 47, "lattice_thermal_diffusivity_mm2_per_s": 1.1, "isochoric_heat_capacity_MJ_per_m3_K": 2.12, "heat_carriers": {"median_free_path_nm": 8.1, "median_speed_km_per_s": 2.6, "median_lifetime_ps": 3.2, "percent_of_heat_capacity_that_carries_half_the_heat": 1.9}, "frequency_below_which_heat_is_carried_cm-1": {"50%": 73, "90%": 251}, "percent_of_heat_by_frequency_cm-1": {"0 to 50": 30, "50 to 100": 38, "100 to 150": 13, "150 to 200": 5, "200 to 250": 3, "250 to 300": 4, "300 to 350": 1, "350 to 400": 2, "over 400": 3}, "percent_of_heat_by_branch": {"1": 21, "2": 20, "3": 12, "4": 4, "5": 3, "6": 3, "7 to 96": 36}, "modes_that_carry_the_most_heat": [{"branch": 3, "at": "q = (0, 1/7, 0)", "equivalent_wavevectors": 2, "frequency_cm-1": 44, "speed_km_per_s": 6.2, "lifetime_ps": 13, "percent_of_heat": 4.3}, {"branch": 2, "at": "q = (0, 1/7, 0)", "equivalent_wavevectors": 2, "frequency_cm-1": 23, "speed_km_per_s": 3.5, "lifetime_ps": 22, "percent_of_heat": 2.3}, {"branch": 1, "at": "q = (1/7, 1/7, 1/3)", "equivalent_wavevectors": 8, "frequency_cm-1": 46, "speed_km_per_s": 3.1, "lifetime_ps": 5.3, "percent_of_heat": 2.0}, {"branch": 2, "at": "q = (0, 1/7, 1/3)", "equivalent_wavevectors": 4, "frequency_cm-1": 45, "speed_km_per_s": 3.5, "lifetime_ps": 6.9, "percent_of_heat": 2.0}, {"branch": 2, "at": "q = (1/7, 1/7, 1/3)", "equivalent_wavevectors": 8, "frequency_cm-1": 52, "speed_km_per_s": 3.3, "lifetime_ps": 4.8, "percent_of_heat": 1.9}, {"branch": 2, "at": "q = (1/7, 0, 0)", "equivalent_wavevectors": 2, "frequency_cm-1": 26, "speed_km_per_s": 3.3, "lifetime_ps": 17, "percent_of_heat": 1.9}, {"branch": 1, "at": "q = (0, 1/7, 1/3)", "equivalent_wavevectors": 4, "frequency_cm-1": 37, "speed_km_per_s": 3.1, "lifetime_ps": 8.5, "percent_of_heat": 1.9}, {"branch": 3, "at": "q = (1/7, 1/7, 0)", "equivalent_wavevectors": 4, "frequency_cm-1": 55, "speed_km_per_s": 4.5, "lifetime_ps": 5.3, "percent_of_heat": 1.9}], "heat_capacity_weighted_anharmonic_linewidth_percent_of_frequency": 2.7, "cubic_forces_at_classical_thermal_displacements_percent_of_harmonic": 16, "four_phonon_percent_of_heat_carrying_phonons_scattering": 9, "tunnelling_percent_of_conductivity": 20}, "structure": {"cell": {"a": 6.304, "b": 7.102, "c": 11.028}, "sites": [["Ca", "4c", 0.1238, 0.25, 0], ["Ca", "4d", 0.3606, 0.5241, 0.25], ["As", "4c", 0.6275, 0.25, 0], ["O", "8e", 0.2101, 0.5667, 0.0281], ["O", "8e", 0.4676, 0.2361, 0.6231], ["Cl", "4d", 0.009, 0.8036, 0.25]], "relaxed_in": "r²SCAN", "starting_structure": "a measured one from the Crystallography Open Database"}, "ground_state": {"method": "r²SCAN", "program": "dft", "energy_above_hull_meV_per_atom": 0, "magnetic_order": "none"}, "notes_on_the_results": {"notes": ["The conductivity would be 9% higher without four-phonon scattering, and unchanged in the relaxation-time approximation.", "Our own correction for the longest sound waves, which phono3py's mesh samples poorly, gives 9% of the conductivity.", "The grains' walls are taken to scatter every phonon. The conductivity in grains includes 0.47 W/(m K) of tunnelling, which was calculated again with the walls' scattering added to the modes' widths. The values by axis within one grain include tunnelling.", "Tunnelling isn't calculated again for the mean values without four-phonon scattering and with one isotope of each element, but is held at 0.47 W/(m K).", "By the fitted force constants, the lowest optical mode at Γ is 60 cm⁻¹, with 95% of its kinetic energy on Cl; and the lowest mode of the waves that double the cell, at q = (0, 0, 1/2), is 44 cm⁻¹, moving the atoms mostly along a, with 32% of its kinetic energy on As, 31% on Ca (17% on Ca1 and 14% on Ca2), 26% on O (13% on O1 and 12% on O2) and 11% on Cl. A mode can be low because its atoms are heavy, so these shares needn't show which atom is held most loosely.", "A separate calculation of its harmonic spectrum, by frozen waves, found no imaginary mode at its own wavevectors."]}, "run_times": {"this_property": ["Drawing of randomly displaced supercells: 2 s on 4 vCPUs (AMD EPYC).", "r²SCAN single point, 50 runs: from 8 s (96 atoms, 2 k-points) to 51 s (160 atoms, 6 k-points) on 16 vCPUs (AMD EPYC), summing to 16 min.", "r²SCAN DFPT permittivity and Born charges with their ground state (32 atoms, 24 k-points, further k-points of its own for the field's response): 33 s on 16 vCPUs (AMD EPYC).", "phono3py and FourPhonon, phonon Boltzmann transport with three-phonon scattering and randomly sampled four-phonon processes, after a fit of force constants to given forces (32 atoms, 147 three-phonon q-points): 9.6 min on 16 vCPUs (AMD EPYC).", "Together these used 6.9 vCPU-hours."]}}